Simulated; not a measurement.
{"formula": "CsPtO3", "space_group": "P6_3/mmc", "property": "Bader charges", "method": {"name": "r²SCAN, with Bader's analysis of the density", "program": "our DFT code", "known_error": "In our tests on over 100 crystals, our DFT code's and VASP's mean charges of an element differed by 0.01 e in the median, and by about 0.3 e at most, in perchlorates, where our DFT code's match a calculation with all the electrons."}, "notes": ["A Bader charge is not an oxidation state: in a salt it's usually smaller, and in an alloy it also counts how the atoms share the space.", "Our own script averages the atoms' charges, and gives any maximum of the density on a bond between two like atoms of a non-metal or metalloid to those atoms.", "The values leave out spin–orbit coupling.", "The remaining notes are on the crystal's structure and ground state.", "With spin–orbit coupling a gap in r²SCAN is usually too narrow, so it needn't be nearer the real one than the gap without.", "r²SCAN can choose the wrong magnetic order, or give one to a crystal that really has none."], "caution": "The crystal's structure or ground state is in some doubt; see the notes after the results.", "structure": {"cell": {"a": 6.327, "c": 5.448}, "sites": [["Cs", "2c", "1/3", "2/3", 0.25], ["Pt", "2a", 0, 0, 0], ["O", "6h", 0.8678, 0.7356, 0.25]], "relaxed_in": "r²SCAN", "starting_structure": "a calculated one from the Alexandria database"}, "values": {"mean_charges_e": {"Cs": 0.91, "Pt": 1.7, "O": -0.87}, "mean_basin_volumes_Å3": {"Cs": 35.7, "Pt": 12.7, "O": 15.3}}, "ground_state": {"method": "r²SCAN", "program": "our DFT code", "energy_above_hull_meV_per_atom": 0, "magnetic_order": "antiferromagnetic"}, "notes_on_the_results": {"notes": ["The remaining notes are on the crystal's structure and ground state.", "In r²SCAN, a gap as narrow as this crystal's is often half the real one, or less.", "Spin–orbit coupling takes the ground state's largest spin moment from 0.18 to 0.03 μB."]}, "run_times": {"this_property": ["Our DFT code, r²SCAN single point with Bader charges (20 atoms, 384 k-points, spin-polarised): 46 s on 16 vCPUs (AMD EPYC)."]}}